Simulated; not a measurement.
{"formula": "LiTaO3", "space_group": "Pnma", "property": "point defect", "of": {"defect": "W on Ta's site"}, "method": {"name": "r²SCAN supercell at one k-point, searched from several starting structures in PBEsol, relaxed in VASP, given its energies by single points in our DFT code, corrected for its size, and set against HSE06's band edges", "program": "VASP 6.6.1 for the supercells' structures, with our DFT code for their energies, our DFT code for the band edges and the permittivity, and pydefect 0.10.1 for the correction", "known_error": "Twenty donors' levels were 0.15 eV from measured ones on average, but the seven deeper than 0.1 eV were 0.4 off and the worst 1.4; formation energies were 0.5 eV off for Schottky and Frenkel pairs, nearly all in halides, and a like calculation of neutral oxygen vacancies was 0.8 eV off. All those tests but the oxygen vacancies' had VASP's energies for the supercells, and not our DFT code's. The cells weren't relaxed again in our DFT code, which would usually change the energies only slightly. A capture's relaxation and emission peak are more sensitive to that."}, "notes": ["Charges from +1 to −1 were calculated, in a supercell of 80 atoms whose images lie 9.9 Å apart. There, at one mean-value k-point, away from Γ, VASP relaxed eleven defect structures with PBEsol, and then, with r²SCAN, the best at each charge that the defect held. A relaxation stops, often at its first step in the second functional, once it is predicted to gain under 4 meV more in the first or 8 meV in the second, and that gain is counted. One that runs out of steps may have up to 50 meV left. The size correction (after Kumagai and Oba) uses a static permittivity of 19 to 76 by axis.", "Where W has a partly filled d or f shell, its levels are less sure, since r²SCAN misplaces such a shell.", "Spin–orbit coupling is left out, though it is strong in the 5d shell of W, so any level or spin that involves that shell is less sure.", "The remaining notes are on the crystal's structure and ground state.", "In a wide-gap oxide of Ti, V, Nb, Ta, Mo or W, the gap in r²SCAN is typically 0 to 15% below the measured edge of absorption, by our tests."], "caution": "Some of these results are doubtful; see the notes after them.", "structure": {"cell": {"a": 5.076, "b": 8.499, "c": 4.702}, "sites": [["Li", "4a", 0, 0, 0], ["Ta", "4c", 0.0564, 0.25, 0.4431], ["O", "4c", 0.3917, 0.25, 0.6924], ["O", "8d", 0.2022, 0.6023, 0.7068]], "relaxed_in": "r²SCAN", "starting_structure": "a calculated one from the Materials Project"}, "values": {"host_band_gap_eV": 4.24, "stable_charges": [1, 0, -1], "transition_levels": [{"charges": "+1/0", "above_valence_band_eV": 3.38, "below_conduction_band_eV": 0.86}, {"charges": "0/-1", "above_valence_band_eV": 4.15, "below_conduction_band_eV": 0.09}], "formation_energy_with_fermi_level_at_valence_band_top_eV": {"+1": -2.54, "0": 0.84, "-1": 4.99}, "formation_energy_with_fermi_level_in_mid_gap_eV": -0.42, "growth_for_these_energies": {"favours_the_defect": "most", "chemical_potentials_from_elements_at_0_K_eV": {"W": 0.0, "Ta": -2.79}, "in_equilibrium_with": ["the phases into which the crystal would decompose, in its place", "elemental W", "solid Li₃TaO₄ from the Materials Project", "solid LiTa₃O₈ from the Materials Project", "solid Li₂WO₄ from the Materials Project"]}, "unpaired_electrons": {"+1": 0, "0": 1, "-1": 2}, "capture_of_a_carrier": {"charge_before": 0, "captures": "hole", "zero_phonon_line_eV": 3.38, "relaxation_energy_eV": 0.93, "mean_phonon_energy_meV": 85, "huang_rhys_factor": null, "classical_barrier_to_nonradiative_capture_eV": null, "emission_peak_if_radiative_eV": 2.45, "emission_width_at_300_K_eV": 0.69}}, "ground_state": {"method": "r²SCAN", "program": "our DFT code", "energy_above_hull_meV_per_atom": 111, "magnetic_order": "none"}, "notes_on_the_results": {"notes": ["Aligned by the mean electrostatic potential, HSE06's valence-band top lies 0.76 eV below r²SCAN's, and its conduction-band bottom 0.32 eV above r²SCAN's, whose gap is 3.16 eV with the supercell's settings. These values leave out spin–orbit coupling, which hardly changes the ground state's gap. Unless it is said below, a deep level stays put while those edges move, so its depth changes by that edge's shift.", "The formation energies and levels are from single points in our DFT code with r²SCAN, at the same k-point, on the structures that VASP relaxed: the perfect cell's and the defect's at charges of +1, 0 and −1. The elements' energies are our DFT code's too, as the chemical potentials are. The structures, the spins, the orbitals that decide which states count and the relaxation that follows a capture are VASP's. So are r²SCAN's own gap and band edges above, and the energy by which the perfect crystal traps a carrier, which therefore compares only roughly with the energies here.", "At a charge of +1, it has 6 O at 1.83 to 2.01 Å, where Ta had 6 O at 1.91 to 2.08 Å. At a charge of 0, with one unpaired electron and 79% of the atoms' spin on one W, it has 6 O at 1.86 to 2.06 Å, where Ta had 6 O at 1.91 to 2.08 Å. At a charge of −1, with two unpaired electrons and 77% of the atoms' spin on one W, it has 6 O at 1.95 to 2.10 Å, where Ta had 6 O at 1.91 to 2.08 Å.", "These energies put the crystal 73 meV per atom above its competing phases of other formulas, so it is taken as level with them, which narrows the chemical potentials' range or fixes them.", "At a charge of 0 the defect can capture a hole from the valence-band top, which frees 3.38 eV. The atoms then move, by 1.5 amu^½ Å in mass-weighted distance, and give 0.93 eV to phonons, so the emission peaks at 2.45 eV. Of that relaxation, 0.40 eV is the correction for the cell's size, mostly for the ions' polarisation beyond it. The motion and its forces are only those within the cell. By the forces that set off that motion, the phonons' mean energy is 85 meV. That makes the band 0.66 eV wide at half its height in the cold, and 0.69 eV at 300 K. The classical barrier to capture and the Huang–Rhys factor are too sensitive to the small forces that were left on the initial structure to be given. Any error in HSE06's gap passes into these energies. Stiff modes rule the phonons' mean energy, so a Huang–Rhys factor made from it would be a lower bound. This isn't the light of a transition within W's own d or f shells, which wasn't calculated. The hole is taken from its band's edge, though by this method it first traps itself in this crystal, by 0.63 eV, which would lower the zero-phonon line by as much. In our tests in GaN, this method's emission peaks were 0.15 to 0.9 eV too low.", "O₂ is taken as no richer than at 1000 K and 1 bar, and all else is at 0 K. With the Fermi level less than 2.54 eV above the valence-band top its energy is below zero, so it would form until it had pushed the Fermi level back. No growth is in equilibrium with so unstable a crystal. Its own atoms' chemical potentials are on average 0.07 eV higher than those that are used, and one element's may be many times that, which would shift the formation energies, but not the levels.", "The level (0/−1) lies inside r²SCAN's own conduction band, and would leave the gap if it moved with that edge to HSE06's. The level (0/−1) lies so near the conduction-band bottom that the charge −1 may not be stable. Each charge's spin was chosen at a k-point that splits degenerate levels, and in PBEsol unless another came close there, so a higher one may be the true one. Only the nearest neighbours are listed, so longer bonds may be left out. In such a compound of Ta, HSE06's gap may be too wide as well as too narrow, and the levels' depths err with it. The edges' error also passes into the formation energies of charged states, and of those with a shallow or localised carrier.", "The remaining notes are on the crystal's structure and ground state.", "The crystal lies 111 meV per atom above another structure of this formula, a measured one (COD 2101846) in space group R3c."]}, "run_times": {"this_property": ["Our DFT code, r²SCAN single point, 5 runs: from 11 s (20 atoms, 48 k-points) to 50 s (80 atoms, 1 k-point, spin-polarised) on 4 vCPUs, summing to 2.8 min.", "Our DFT code, HSE06 single point (20 atoms, 32 k-points): 26 s on 16 vCPUs (AMD EPYC).", "Our DFT code, r²SCAN single point with band energies (20 atoms, 108 k-points, bands at 4 k-points): 16 s on 4 vCPUs (Intel Xeon Platinum 8488C).", "Our DFT code, r²SCAN DFPT Γ-point phonons, permittivity and Born charges with their ground state (20 atoms, 48 k-points, 192-point k-mesh for the field's response in a reduced basis): 4.0 min on 16 vCPUs (AMD EPYC).", "pydefect, finite-size charge corrections, 13 runs: 2 to 3 s each on 4 vCPUs (AMD EPYC), summing to 28 s.", "Its runs, timed or not, include those on the perfect crystal, and any on an element, but not those behind its hull of competing phases."]}}